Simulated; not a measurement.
{"formula": "La2PtAs", "space_group": "Cmcm", "property": "Bader charges", "method": {"name": "r²SCAN+rVV10, with Bader's analysis of the density", "program": "our DFT code", "known_error": "In our tests on over 100 crystals, our DFT code's and VASP's mean charges of an element differed by 0.01 e in the median, and by about 0.3 e at most, in perchlorates, where our DFT code's match a calculation with all the electrons."}, "notes": ["Sites are numbered by element in the order of the structure's list, and are given only where an element's atoms differ by 0.05 e or more.", "A Bader charge is not an oxidation state: in a salt it's usually smaller, and in an alloy it also counts how the atoms share the space.", "Our own script averages the atoms' charges, and gives any maximum of the density on a bond between two like atoms of a non-metal or metalloid to those atoms.", "Electrons between the atoms, as in an electride, count as an atom's unless the density has a maximum there.", "The values leave out spin–orbit coupling."], "values": {"mean_charges_e": {"La": 1.58, "Pt": -1.5, "As": -1.66}, "charges_of_unlike_sites_e": {"La1": 1.52, "La2": 1.63}, "mean_basin_volumes_Å3": {"La": 22.4, "Pt": 30.3, "As": 33.7}}, "structure": {"cell": {"a": 4.161, "b": 23.693, "c": 4.412}, "sites": [["La", "4c", 0, 0.0616, 0.25], ["La", "4c", 0, 0.3171, 0.25], ["Pt", "4c", 0, 0.4561, 0.25], ["As", "4c", 0, 0.1881, 0.25]], "relaxed_in": "r²SCAN+rVV10", "starting_structure": "a calculated one from the Alexandria database"}, "ground_state": {"method": "r²SCAN+rVV10", "program": "our DFT code", "energy_above_hull_meV_per_atom": 77, "magnetic_order": "none"}, "notes_on_the_results": {"notes": ["The remaining notes are on the crystal's structure and ground state.", "Spin–orbit coupling takes the ground state's density of states at the Fermi level from 0.73 to 0.58 per eV per atom."]}, "run_times": {"this_property": ["Our DFT code, r²SCAN+rVV10 single point with Bader charges (8 atoms, 480 k-points): 16 s on 16 vCPUs (AMD EPYC)."]}}